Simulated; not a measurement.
{"material": "amorphous Hf₅₃Al₂₇Si₂₀ oxide", "nominal_atomic_percent": {"Al": 9.42, "Hf": 18.5, "O": 65.1, "Si": 6.98}, "how_its_cells_were_made": "The learned potential PET-MAD-S 1.6 cooled 6 melts of about 102 atoms (starting temperature 4000 to 4200 K) at 89 to 93 K/ps, with its pressure corrected to DFT's, to 45% of their starting temperature, and then to 300 K in a few ps. VASP, in r²SCAN+rVV10 without spin, then relaxed each glass's atoms and volume at 0 K. Springs kept the hot anions from pairing. So fast a quench leaves more disorder than a real glass has, and the composition may really crystallise or unmix.", "cell": "Number 3 of 6. One cell's values scatter about the glass's.", "atoms_in_the_cell": {"Al": 10, "Hf": 19, "O": 67, "Si": 7}, "structure": {"method": "A learned potential's quench, last relaxed in r²SCAN+rVV10 by our DFT code.", "cubic_cell_side_angstrom": 10.921, "positions_angstrom": {"Al": [[2.23, 7.17, 8.35], [7.29, 2.38, 3.29], [5.76, 3.19, 8.68], [0.86, 6.48, 0.38], [2.29, 10.73, 5.22], [4.4, 10.2, 1.49], [4.68, 6.92, 5.61], [0.21, 0.79, 1.19], [1.86, 8.83, 2.8], [1.95, 3.13, 4.52]], "Hf": [[1.22, 10.44, 8.54], [3.17, 4.48, 6.85], [10.42, 8.82, 1.35], [7.63, 8.02, 4.1], [6.68, 8.89, 7.21], [6.04, 3.23, 0.87], [0.25, 1.73, 6.26], [7.71, 0.07, 5.11], [10.69, 4.85, 7.49], [3.64, 1.5, 10.65], [7.65, 10.57, 1.9], [10.06, 7.97, 8.65], [8.31, 5.99, 1.58], [6.69, 8.52, 10.26], [1.51, 7.23, 5.6], [9.35, 10.91, 9.96], [4.84, 7.34, 1.98], [4.32, 4.64, 3.89], [5.01, 1.62, 6.15]], "O": [[7.67, 7.1, 0.15], [6.73, 9.8, 3.68], [0.87, 7.06, 9.61], [0.85, 10.21, 2.24], [6.01, 7.19, 8.47], [3.9, 0.14, 5.72], [8.3, 9.1, 5.74], [3.86, 10.2, 10.75], [1.72, 5.02, 0.64], [1.14, 10.83, 6.56], [6.86, 2.69, 7.36], [9.56, 10.8, 1.18], [8.92, 6.44, 3.7], [0.02, 3.12, 4.67], [6.64, 6.84, 2.66], [1.53, 3.26, 6.62], [5.55, 2.09, 10.06], [5.42, 9.6, 8.76], [7.53, 10.32, 10.75], [1.41, 7.89, 1.31], [0.25, 4.0, 9.25], [7.59, 4.38, 0.77], [6.44, 1.74, 4.75], [10.21, 10.02, 8.31], [8.44, 0.83, 3.43], [0.68, 10.66, 10.51], [0.05, 2.2, 2.24], [0.54, 1.52, 8.4], [9.05, 1.11, 6.26], [2.77, 8.87, 8.78], [3.6, 8.95, 2.39], [1.8, 2.22, 10.63], [9.75, 8.78, 10.46], [10.14, 6.64, 1.05], [8.66, 3.46, 3.26], [3.94, 3.43, 0.52], [8.03, 8.74, 8.61], [4.97, 7.09, 10.77], [3.77, 3.0, 5.13], [9.53, 3.25, 7.17], [0.56, 7.34, 3.68], [10.74, 5.85, 5.51], [8.42, 1.33, 8.82], [1.61, 5.76, 7.35], [10.22, 1.82, 10.68], [4.12, 0.98, 1.58], [10.77, 4.83, 2.9], [5.78, 4.71, 9.55], [6.89, 1.61, 1.66], [4.89, 5.19, 5.87], [3.31, 7.43, 6.53], [2.67, 3.62, 2.86], [2.04, 9.09, 4.58], [0.8, 8.13, 7.29], [1.64, 1.35, 4.66], [3.61, 5.94, 8.72], [4.3, 6.79, 3.91], [5.88, 9.2, 1.28], [2.42, 5.09, 4.95], [4.01, 5.47, 1.89], [4.31, 2.96, 7.71], [6.38, 10.84, 6.64], [9.45, 6.22, 8.02], [6.21, 7.71, 5.63], [5.85, 3.64, 2.92], [8.73, 8.76, 2.49], [3.26, 0.45, 8.73]], "Si": [[10.48, 6.05, 3.92], [3.92, 9.93, 9.17], [5.1, 6.18, 9.37], [0.45, 2.5, 9.75], [2.91, 4.34, 1.4], [10.26, 3.26, 3.18], [8.4, 2.11, 7.45]]}}, "density": {"method": "The volume that VASP's r²SCAN+rVV10 gave after the learned potential's quench.", "known_error": "It was 4% from the measured density (root mean square) in 45 oxide glasses and dense films.", "g_per_cm3": 6.28}, "thermal_conductivity": {"method": "Calculated by the harmonic theory of Allen and Feldman, in r²SCAN+rVV10 without spin, by our plane-wave PAW DFT code. That relaxed the cell's atoms again at its volume, to 0.003 eV/Å, and found its force constants by perturbation theory, at 500 eV and Γ. They were interpolated to 4×4×4 wavevectors, with the long-ranged forces of the Born charges. A mode's diffusivity sums its couplings to the others by the heat flux, and we gave that sum's delta function a Gaussian's standard deviation of 1.3 meV, which is four spacings of the lower half of the modes. The modes have Bose–Einstein statistics, and the structure is frozen at every temperature. Anharmonicity, the long free paths of sound waves, any electrons' heat and a film's interfaces are left out.", "known_error": "It usually reads low, and it failed its check on films. For about 55 bulk oxide glasses at room temperature, it gave a median 0.8 of the measured value, and 0.65 to 1.1 for eight in ten. About a quarter of those were measured as diffusivities, which we multiplied by our own heat capacities. For 19 oxide and nitride films the median was 0.8 too, but that range was 0.5 to 1.6, and it predicted the changes between one laboratory's films no better than assuming none. In–Zn and In–Ga–Zn oxides read 0.45 to 0.75, and no oxide of Hf or Zr could be checked. Other temperatures are nearly unchecked, and the cold values can be much lower still, as Si₃N₄'s was at 100 K.", "at_300_k_w_per_m_k": 0.693, "along_x_y_and_z_at_300_k_w_per_m_k": [0.682, 0.676, 0.721], "by_temperature_w_per_m_k": {"100 K": 0.322, "150 K": 0.455, "200 K": 0.559, "250 K": 0.636, "300 K": 0.693, "400 K": 0.768, "500 K": 0.811, "600 K": 0.837}}, "dielectric_response": {"method": "Perturbation theory in r²SCAN+rVV10 by our DFT code, on a shifted 2×2×2 mesh, with the ions' part from the harmonic modes at Γ. One soft mode can dominate that part in a cell.", "known_error": "These weren't themselves checked against measurements. In 356 oxide cells both constants were a median 2% above those of a method in VASP, whose static constant erred by about 25% against measured oxides. That one was 1.6 to 1.8 times too high for five of nine films with much La or Zr, and only 0.4 to 0.6 of the four highest measured constants, those of Nb₂O₅, SrTa₂O₆, LaLuO₃ and a bismuth borate.", "electronic_dielectric_constant": 3.38, "static_dielectric_constant": 11.5, "mean_born_charges_e": {"Al": 2.88, "Hf": 4.61, "O": -2.09, "Si": 3.43}}, "run_times": ["r²SCAN+rVV10 relaxation, perturbation theory with a field and Allen–Feldman sums in our DFT code (103 atoms): 707 s on 16 vCPUs (AMD EPYC)."]}